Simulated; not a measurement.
{"formula": "MnWO4", "space_group": "P2/c", "property": "the electronic and static permittivities, Born charges and optical vibrations at Γ", "method": {"name": "the dielectric response, starting from the crystal as relaxed in PBE0", "program": "our DFT code", "run_in": "PBE0", "as_run": ["Our DFT code calculated the response to a field and the vibrations at Γ by perturbation theory in PBE0, for the relaxed crystal, in its magnetic order. The force constants come from a coarser k-mesh than usual, on which soft polar vibrations come out too soft."], "by_quantity": ["birefringence: PBE0, of the electrons alone, at long wavelengths; in size", "refractive index: PBE0, of the electrons alone, at long wavelengths"], "in_general": "Perturbation theory gives the electronic permittivity and, except in most magnets, the Born charges. Where it can't take the ground state's functional, another stands in. Harmonic vibrations give the ions' part. Against measurements, r²SCAN's electronic permittivity was typically 5% off (HSE06's 2%), at worst 31% high or 66% low, and the top frequency 3%. Across 120 crystals, r²SCAN's static permittivity was typically 4% off below 20, and 21% above. Our DFT code gives the electrons' response and force constants. A repeat uses VASP. Our own scripts take slopes where runs give only forces or Berry phases, impose symmetry and sum rules, find the modes, and apply Gonze and Lee's formulas."}, "notes": ["Our DFT code calculated the response to a field and the vibrations at Γ by perturbation theory in PBE0, for the relaxed crystal, in its magnetic order. The force constants come from a coarser k-mesh than usual, on which soft polar vibrations come out too soft."], "values": {"electronic_permittivity": 4.56, "static_permittivity": 15.6, "refractive_index": 2.135, "birefringence": 0.142, "lowest_optical_vibration_at_Γ_in_cm⁻¹": 86, "highest_vibration_at_Γ_without_the_longitudinal_shift_in_cm⁻¹": 906, "highest_vibration_at_Γ_with_the_longitudinal_shift_in_cm⁻¹": 915}, "structure": {"cell": {"a": 4.825, "b": 5.788, "c": 4.981, "beta": 91.12}, "sites": [["Mn", "2e", 0, 0.1849, 0.25], ["W", "2f", 0.5, 0.6796, 0.25], ["O", "4g", 0.2497, 0.1288, 0.6057], ["O", "4g", 0.291, 0.3972, 0.0571]], "relaxed_in": "PBE0", "starting_structure": "a measured one from the Crystallography Open Database"}, "notes_on_the_results": {"notes": ["Electronic permittivity ε∞, with the ions held: 4.27 along b, and from 4.53 to 4.88 in the plane of a and c, with a mean of 4.56. Well below the gap and above the vibrations, the mean gives a refractive index of 2.135, and the birefringence is 0.142.", "Born charges in e, as means over directions: Mn +2.82 (principal values +2.57, +2.61 and +3.30), W +6.16 (principal values +5.35, +5.78 and +7.36), O1 −2.15 (principal values −4.07, −1.41 and −0.96), O2 −2.35 (principal values −3.79, −2.25 and −1.00).", "Static permittivity, with the ions free and the cell held: 13.0 along b, and from 15.1 to 18.6 in the plane of a and c, with a mean of 15.6. Of the 11.0 that the ions add to the mean, 2.59 comes from the vibration at 266 cm⁻¹ (kinetic energy 78% O and 20% Mn), 1.42 from that at 161 cm⁻¹ (81% Mn and 14% W) and 1.32 from that at 190 cm⁻¹ (76% Mn and 14% O). The lowest vibration that adds 0.1 or more is at 145 cm⁻¹ (47% O and 44% Mn), and adds 1.18. The polar vibrations' mean frequency, weighted by what each adds and taken over inverse squares, is 225 cm⁻¹.", "Optical vibrations at Γ, without the longitudinal shift, run from 86 to 906 cm⁻¹, and number 33. The lowest one's kinetic energy is 81% W and 12% Mn, and the highest one's 96% O. With the field that a long polar wave brings, the highest frequency in any direction is 915 cm⁻¹."]}, "run_times": {"this_calculation": ["Our DFT code, PBE0 DFPT Γ-point phonons with their ground state (24 atoms, 18 k-points, spin-polarised): 34 min on 32 vCPUs (AMD EPYC).", "Our DFT code, PBE0 single point (24 atoms, 18 k-points, spin-polarised): 7.6 min on 16 vCPUs (Intel Xeon).", "Our DFT code, PBE0 DFPT permittivity and Born charges with their ground state (24 atoms, 18 k-points, spin-polarised): 14 min on 32 vCPUs (Intel Xeon).", "Together these used 28 vCPU-hours."]}}